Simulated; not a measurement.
{"formula": "MnB2", "space_group": "Pmmn", "property": "plasma frequency and Fermi velocity", "method": {"name": "r²SCAN", "program": "The DFT code and BoltzTraP2 26.3.1", "known_error": "In our tests on 28 metals, its plasma frequencies missed the measured ones by 13% in the median and were mostly too high, most of all in the magnets Fe and FeSn, at 1.7 and 2.6 times the measured."}, "notes": ["BoltzTraP2 interpolated the bands from 1567 irreducible k-points. The sums over the Fermi surface are at 300 K, without spin–orbit coupling, averaged over magnetic domains. The plasma frequency is Drude's, unscreened. All electrons are taken to have one mean free path λ, which isn't calculated. Correlations that make electrons heavier are left out.", "These are the figures of the magnetic order that is given, and can change much with that order.", "The remaining notes are on the crystal's structure and ground state.", "A non-collinear magnetic order, of which none was calculated, may be lower.", "r²SCAN can give a metal moments that are too large, or that the real one lacks, and can choose the wrong order."], "caution": "The crystal's structure or ground state is in some doubt; see the notes after the results.", "values": {"plasma_frequency_eV": 2.08, "rms_fermi_velocity_1e5_m_per_s": 2.44, "resistivity_times_mean_free_path_1e-16_ohm_m2": 31.7, "lowest_plasma_frequency_eV": 1.96, "highest_plasma_frequency_eV": 2.26, "resistivity_times_mean_free_path_along_best_axis_1e-16_ohm_m2": 28.3, "resistivity_times_mean_free_path_along_worst_axis_1e-16_ohm_m2": 35.0}, "structure": {"origin_choice": 2, "cell": {"a": 2.833, "b": 4.321, "c": 3.828}, "sites": [["Mn", "2a", 0.25, 0.25, 0.1323], ["B", "4e", 0.25, 0.046, 0.6327]], "relaxed_in": "r²SCAN", "starting_structure": "a calculated one from the Alexandria database"}, "ground_state": {"method": "r²SCAN", "program": "dft", "energy_above_hull_meV_per_atom": 93, "magnetic_order": "antiferromagnetic"}, "notes_on_the_results": {"notes": ["The plasma frequency is 2.26 eV along b, 2.02 along c and 1.96 along a, with a root mean square of 2.08. On their own k-mesh, these sums have 0.22 states per eV and atom at the Fermi level.", "The resistivity times λ is 28.3 × 10⁻¹⁶ Ω m² along b, 32.5 along a and 35.0 along c, with a harmonic mean of 31.7.", "The remaining notes are on the crystal's structure and ground state.", "Another structure of this formula, a measured one (COD 9015638) in space group P6/mmm, lies 89 meV per atom below the crystal."]}, "run_times": {"this_property": ["r²SCAN single point with band energies, 6 runs (12 atoms, 972 k-points, spin-polarised): from 15 s (bands at 223 k-points) to 45 s (bands at 632 k-points) on 16 vCPUs (AMD EPYC), summing to 2.8 min.", "BoltzTraP2, band interpolation and Boltzmann transport, 3 runs (12 atoms, 10 bands): from 5 s (223 irreducible k-points) to 12 s (1,567 irreducible k-points) on 4 vCPUs (AMD EPYC), summing to 23 s.", "Together these used 46 vCPU-minutes."]}}